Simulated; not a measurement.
{"formula": "HfO2", "space_group": "P2_1/c", "property": "lattice thermal conductivity", "of": {"temperature_K": 300}, "method": {"name": "the phonons' Boltzmann equation with three-phonon, four-phonon and isotope scattering, and wave-like tunnelling between branches, on forces from r²SCAN", "program": "The DFT code, phono3py 4.13 and FourPhonon 1.3, with our own scripts for the force constants", "known_error": "In our test of r²SCAN near 300 K on 44 crystals that are bonded in three dimensions, it lay typically 13% above single crystals' measured values and 50% above polycrystals', and one in ten was off by a factor of 2."}, "notes": ["The conductivity is a mean over directions, for the perfect lattice as it is at 0 K, whether or not that survives to this temperature.", "The force constants were fitted to the forces in 118 randomly displaced supercells, with Born charges found by perturbation theory with r²SCAN.", "The strongest bonds set the cubic forces' share, which says little of a loosely held atom.", "The carriers' medians are weighted by the heat that each mode carries, and that of the free path needn't be the product of the other two. These medians follow whichever modes still carry the heat, so more scattering can raise them.", "Branches are counted from the lowest at each wavevector.", "The phonons' mesh has 729 wavevectors, and a listed mode's share of the heat is that of all its equivalent wavevectors together. The modes nearest Γ also stand for the longer waves that the mesh misses, so their shares, and those of the lowest frequencies, depend on the mesh.", "Tunnelling between branches is in the conductivity, and is left out of the shares of the heat and of the medians. Tunnelling isn't calculated again for any figure in grains, with one isotope or without four-phonon scattering.", "The grains' walls are taken to scatter every phonon.", "Wavevectors q are in the reciprocal axes of the conventional cell.", "The values leave out spin–orbit coupling.", "The remaining notes are on the crystal's structure and ground state.", "The gap in r²SCAN is typically 20 to 30% too narrow, by our tests."], "structure": {"cell": {"a": 5.114, "b": 5.181, "c": 5.296, "beta": 99.49}, "sites": [["Hf", "4e", 0.2238, 0.0419, 0.2919], ["O", "4e", 0.0521, 0.7424, 0.5214], ["O", "4e", 0.4302, 0.1665, 0.6558]], "relaxed_in": "r²SCAN", "starting_structure": "a measured one from the Crystallography Open Database"}, "values": {"conductivity_W_per_m_K": 12, "conductivity_by_axis_W_per_m_K": {"a": 12, "b": 14, "c": 11}, "principal_conductivities_W_per_m_K": [10, 13, 14], "isotopically_pure_conductivity_W_per_m_K": 12, "conductivity_in_100_nm_grains_W_per_m_K": 8.3, "lattice_thermal_diffusivity_mm2_per_s": 4.5, "isochoric_heat_capacity_MJ_per_m3_K": 2.72, "heat_carriers": {"median_free_path_nm": 38, "median_speed_km_per_s": 2.9, "median_lifetime_ps": 13, "percent_of_heat_capacity_that_carries_half_the_heat": 1.9}, "frequency_below_which_heat_is_carried_cm-1": {"50%": 78, "90%": 235}, "percent_of_heat_by_frequency_cm-1": {"0 to 50": 27, "50 to 100": 38, "100 to 150": 12, "150 to 200": 10, "200 to 250": 4, "250 to 300": 1, "300 to 350": 1, "350 to 400": 2, "400 to 450": 2, "over 450": 3}, "percent_of_heat_by_branch": {"1": 26, "2": 26, "3": 18, "4": 2, "5": 2, "6": 2, "7 to 36": 25}, "modes_that_carry_the_most_heat": [{"branch": 3, "at": "q = (0, 1/9, 0)", "equivalent_wavevectors": 2, "frequency_cm-1": 46, "speed_km_per_s": 6.3, "lifetime_ps": 42, "percent_of_heat": 2.1}, {"branch": 3, "at": "q = (1/9, 0, 0)", "equivalent_wavevectors": 2, "frequency_cm-1": 45, "speed_km_per_s": 6.0, "lifetime_ps": 44, "percent_of_heat": 2.0}, {"branch": 3, "at": "q = (1/9, 1/9, 0)", "equivalent_wavevectors": 4, "frequency_cm-1": 66, "speed_km_per_s": 6.1, "lifetime_ps": 20, "percent_of_heat": 1.6}, {"branch": 2, "at": "q = (0, 0, 1/9)", "equivalent_wavevectors": 2, "frequency_cm-1": 21, "speed_km_per_s": 3.2, "lifetime_ps": 120, "percent_of_heat": 1.5}, {"branch": 1, "at": "q = (1/9, 1/9, 0)", "equivalent_wavevectors": 4, "frequency_cm-1": 28, "speed_km_per_s": 3.1, "lifetime_ps": 65, "percent_of_heat": 1.4}, {"branch": 2, "at": "q = (1/9, 1/9, 0)", "equivalent_wavevectors": 4, "frequency_cm-1": 35, "speed_km_per_s": 3.3, "lifetime_ps": 56, "percent_of_heat": 1.4}, {"branch": 3, "at": "q = (0, 1/9, 1/9)", "equivalent_wavevectors": 4, "frequency_cm-1": 59, "speed_km_per_s": 5.7, "lifetime_ps": 19, "percent_of_heat": 1.4}, {"branch": 2, "at": "q = (0, 1/9, 1/9)", "equivalent_wavevectors": 4, "frequency_cm-1": 34, "speed_km_per_s": 3.5, "lifetime_ps": 47, "percent_of_heat": 1.2}], "heat_capacity_weighted_anharmonic_linewidth_percent_of_frequency": 1.4, "cubic_forces_at_classical_thermal_displacements_percent_of_harmonic": 12, "four_phonon_percent_of_heat_carrying_phonons_scattering": 3, "tunnelling_percent_of_conductivity": 3}, "measured": ["Measured: thermal conductivity 1.14 W/(m K) (monoclinic).", "Measured: thermal conductivity 1.67 W/(m K) (monoclinic, 311 K)."], "ground_state": {"method": "r²SCAN", "program": "dft", "energy_above_hull_meV_per_atom": 0, "magnetic_order": "none"}, "notes_on_the_results": {"notes": ["The direction of the lowest principal value lies 19° from c.", "The conductivity would be 4% higher without four-phonon scattering, and unchanged in the relaxation-time approximation.", "Our own correction for the longest sound waves, which phono3py's mesh samples poorly, gives 10% of the conductivity.", "A separate calculation of its harmonic spectrum, by frozen waves, found no imaginary mode at its own wavevectors."]}, "run_times": {"this_property": ["Drawing of randomly displaced supercells: 2 s on 4 vCPUs (Intel Xeon).", "r²SCAN single point, 42 runs: from 18 s to 50 s (both of those: 48 atoms, 12 k-points) on 16 vCPUs, summing to 19 min.", "r²SCAN single point, 80 runs: from 15 s (36 atoms, 6 k-points) to 98 s (60 atoms, 6 k-points) on 4 vCPUs, summing to 52 min.", "r²SCAN DFPT permittivity and Born charges with their ground state (12 atoms, 72 k-points, 288-point k-mesh for the field's response in a reduced basis): 1.9 min on 16 vCPUs (AMD EPYC).", "phono3py and FourPhonon, phonon Boltzmann transport with three-phonon scattering and randomly sampled four-phonon processes, after a fit of force constants to given forces (12 atoms, 729 three-phonon q-points): 5.9 min on 16 vCPUs (AMD EPYC).", "Together these used 11 vCPU-hours."]}}